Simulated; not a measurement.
{"step": "Rh(CH3CH(CH2)CH3)(CO)2* → Rh(CH3C(CH2)CH3)(CO)2* + H*", "abbreviations": {"CH3CH(CH2)CH3": "isobutyl, C4H9"}, "face": "RhAl(110)", "about": "Part of a network of reactions for the thermal atomic layer deposition of RhAl on itself. The slab was cut from the crystal at rev-vdW-DF2's lattice (a = 2.990 Å), and is 6.4 Å thick, with its lowest 50% of atoms held and Al and Rh outermost. In rev-vdW-DF2 it had the lowest surface energy of 8 endings of 5 low-index faces that aren't polar, each in its smallest cell, at chemical potentials midway between those of the film's equilibria with its two neighbouring solids. In rev-vdW-DF2's tests of this slab with Cl, CO and an adatom, a finer k-mesh than the energies' moved an energy of adsorption by up to 0.04 eV (2.3%), a wider cell (where the site was the same) by 0.009 eV (0.5%), and more held layers by 0.06 eV (3.7%), where the percentages are of those energies' mean size.", "method": "Plane-wave PAW DFT in our DFT code. rev-vdW-DF2 made the structures and vibrations, from starts that learned potentials proposed, and r²SCAN+rVV10, optB88-vdW and RPBE are single points on those structures. optB88-vdW is close kin to rev-vdW-DF2, so their agreement shows little, and RPBE has no dispersion, so it binds large fragments too weakly. A star marks what is adsorbed. Each fragment is alone in its cell on a clean face, where a film that grows is crowded and rough. Energies are electronic, with no zero-point energy unless they say so. The slab is Al32Rh32, with its lowest 32 atoms held, in a cell of 1.01 nm² by 25 Å, with a dipole correction. Its k-mesh is 2×2 shifted for structures and 3×3 for energies, which are extrapolated from a Gaussian smearing of 0.2 eV. Each energy had a search for lower electronic states. rev-vdW-DF2's also tested for a magnet, and the other methods have spin only where it found one. Wavenumbers are with the slab held still, so by the reduced mass the stretch of a bond to one of its atoms is too low, by up to about half where that atom is much the lighter. Reactants and products are each at their lowest found, and apart, from runs that aren't among those timed here. Atoms count as bonded within 1.22 times the sum of their covalent radii plus 0.1 Å, and hollows of different stacking aren't told apart.", "search": "The learned potential PET-MAD began 18 scans and 40 guesses with the bonds half made, and refined the lowest, which it also tried at 24 other places. Another learned potential climbed from 32 copies of the lowest tops. DFT tried 4 of the lowest paths, and a lower one may exist. Moves between sites and conformers are taken to be faster than the step. One calculator jumped between all these structures, which is the likely cause of any warning on its trajectory's energy.", "known_errors": ["Against 15 barriers of small molecules on Ru, Rh, Ir and NiAl, derived from measurements (three are those of functionals that match molecular beams, one of them RPBE), the mean absolute error was 0.41 eV (46% of the mean size) in rev-vdW-DF2, 0.50 (55%) in r²SCAN+rVV10, 0.35 (39%) in optB88-vdW and 0.16 (18%) in RPBE. On average rev-vdW-DF2 put the 7 from the gas 0.56 eV (77%) too low, the 5 splittings on the surface 0.29 eV (31%) too low and the 3 recombinations 0.28 eV (22%) too high. In rev-vdW-DF2, 29 differences between them of over 0.2 eV (0.87 on average) were 58% off, and 86% had the right sign. So rev-vdW-DF2 missed our pass mark (0.2 eV and 25%, with differences under 50% off and 85% right in sign). RPBE met it. Trends between faces are barely tested. No measured case had a halogen, a precursor or a large ligand, or was on Mo or a silicide.", "In all 26 whole reactions that were checked against tabulated enthalpies (of metal halides, carbonyls and RuO₄), all four methods put the way from the gaseous precursor to the film too far uphill, by a mean 1.6 to 1.9 eV a molecule (47% to 57% of the mean size). Their spread doesn't show this error, and how it's shared among the steps is unknown.", "A random 162 steps were searched again on PET-MAD alone, about three times as hard and from another seed. In rev-vdW-DF2 its top was over 0.1 eV lower (about 14% of a typical barrier) in 24, and that much higher in 11. Only 10 of the lower ones were converged saddles that lead to the products, and those were at most 0.5 eV lower.", "As a test of the program alone, VASP made r²SCAN+rVV10 single points on the same structures for 1099 steps of smaller fragments without spin. Its barriers differed from our DFT code's by a mean 0.004 eV (0.6% of their mean size), and by at most 0.03."], "outcome": "The top is a saddle that was converged on DFT's forces, with a negative curvature along its mode. DFT relaxations from its two sides gave the structures before and after it. Those could stop at 0.05 eV/Å, so either may be a shelf and no true minimum.", "top_above_the_reactants_eV": {"rev-vdW-DF2": 0.28, "r²SCAN+rVV10": 0.23, "optB88-vdW": 0.38, "RPBE": 0.3, "range": "0.15 eV, 50% of their mean size (0.15 eV without RPBE)"}, "reaction_energy_eV": {"rev-vdW-DF2": -0.82, "r²SCAN+rVV10": -0.92, "optB88-vdW": -0.75, "RPBE": -0.71, "range": "0.21 eV, 26% of their mean size (0.17 eV without RPBE)", "signs": "agree"}, "rates": {"about": "By transition-state theory, at kT/h over the highest in free energy of the top and the two sides, with no tunnelling, diffusion or count of equivalent paths. Where two fragments meet, a constant is per site, and is to be multiplied by both coverages. The adsorbate's atoms vibrate harmonically on a rigid slab, with imaginary modes and those under 50 cm⁻¹ raised to that, which understates the entropy of what is loosely bound.", "°C": [200, 300, 400], "forward": {"rev-vdW-DF2_zero_point_change_to_the_top_eV": -0.13, "rev-vdW-DF2_prefactor_over_the_top_at_300_°C_per_s": "5.9e+12", "log10_rate_constant_per_s": {"rev-vdW-DF2": [11.0, 11.4, 11.7], "r²SCAN+rVV10": [11.6, 11.9, 12.1], "optB88-vdW": [10.1, 10.6, 11.0], "RPBE": [10.8, 11.2, 11.5], "range": [1.5, 1.3, 1.1], "range_without_RPBE": [1.5, 1.3, 1.1]}}, "backward": {"rev-vdW-DF2_zero_point_change_to_the_top_eV": 0.02, "rev-vdW-DF2_prefactor_over_the_top_at_300_°C_per_s": "6.1e+12", "log10_rate_constant_per_s": {"rev-vdW-DF2": [0.8, 2.9, 4.4], "r²SCAN+rVV10": [0.2, 2.5, 4.0], "optB88-vdW": [0.6, 2.7, 4.3], "RPBE": [1.7, 3.7, 5.0], "range": [1.5, 1.2, 1.0], "range_without_RPBE": [0.6, 0.4, 0.4]}}}, "in_rev-vdW-DF2": {"apart": {"Rh(CH3CH(CH2)CH3)(CO)2*": "Rh to 2 Al and 2 Rh; C to 1 Rh (×2)", "Rh(CH3C(CH2)CH3)(CO)2*": "Rh to 2 Al and 2 Rh; C to 1 Rh (×2)", "H*": "H to 1 Al and 2 Rh"}, "along_the_path": {"before": {"eV_against_the_top_on_the_structures_mesh": -0.17, "parting_C5–H6_Å": 1.13, "bonded": "Rh to 2 Al and 2 Rh; C to 1 Rh (×2)"}, "top": {"eV_against_the_top_on_the_structures_mesh": 0.0, "parting_C5–H6_Å": 1.57, "bonded": "Rh to 2 Al and 2 Rh; C to 1 Rh (×2)"}, "after": {"eV_against_the_top_on_the_structures_mesh": -0.14, "parting_C5–H6_Å": 2.35, "bonded": "Rh to 2 Al and 2 Rh; H to 1 Al; C to 1 Rh (×2)"}}, "at_the_top": {"bonds_to_the_slab_Å": {"Rh1–Al(s)": [2.47, 2.57], "Rh1–Rh(s)": [2.81, 2.81], "C15–Rh(s)": [2.01], "C17–Rh(s)": [2.01]}, "own_bonds_Å": {"Rh1–C2": 2.22, "Rh1–C5": 2.43, "C2–C5": 1.42, "Rh1–H6": 1.64, "C5–C7": 1.52, "C5–C11": 1.52, "Rh1–C15": 2.11, "C15–O16": 1.18, "Rh1–C17": 2.1, "C17–O18": 1.18}, "bader_charge_e": -0.86, "bader_charges_e": {"Rh1": -0.32, "C2": -0.1, "C5": -0.03, "C7": 0.03, "C11": 0.03, "C15": 0.8, "O16": -1.12, "C17": 0.8, "O18": -1.12}, "work_function_eV": {"clean": 5.05, "with_it": 4.44}, "d_band_centre_of_the_bonded_atoms_when_clean_eV": -1.61, "largest_move_of_a_slab_atom_Å": 0.18, "wavenumbers_cm-1": "619i 34 55 69 74 104 106 122 167 184 207 215 220 227 239 324 357 379 381 395 409 412 428 467 497 597 780 801 917 931 955 1004 1021 1063 1238 1324 1357 1371 1422 1425 1437 1446 1476 1734 1794 1815 2934 2938 2986 2989 3048 3049 3052 3141", "structure_Å": "Rh1 0.00 0.00 1.83; C2 -0.14 -0.20 4.04; H3 -0.64 0.70 4.40; H4 0.88 -0.36 4.40; C5 -0.91 -1.32 3.66; H6 -0.92 -1.34 2.08; C7 -2.42 -1.27 3.81; H8 -2.68 -1.60 4.82; H9 -2.93 -1.94 3.10; H10 -2.82 -0.25 3.68; C11 -0.33 -2.72 3.81; H12 0.76 -2.73 3.68; H13 -0.77 -3.43 3.09; H14 -0.56 -3.07 4.82; C15 1.89 -0.92 1.98; O16 2.61 -1.12 2.89; C17 -1.51 1.45 1.98; O18 -1.96 2.05 2.90; Al(s) 0.98 1.39 -0.10; Al(s) -0.87 -1.23 -0.13; Rh(s) 1.80 -1.12 -0.02; Rh(s) -1.65 1.32 -0.02"}}, "run_times": ["a search for a fragment's poses with the learned potential PET-MAD (82 atoms): 782 s on 16 vCPUs (Intel Xeon).", "a search for a step's saddles with the learned potential PET-MAD (82 atoms): 1,335 s on 16 vCPUs (Intel Xeon).", "rev-vdW-DF2 search for a saddle and its ends in our DFT code, with the learned potential PET-MAD choosing the steps, 2 runs (82 atoms): 416 to 563 s each on 16 vCPUs (AMD EPYC).", "rev-vdW-DF2 relaxation of a slab in our DFT code (64 atoms): 21 s on 16 vCPUs (AMD EPYC).", "rev-vdW-DF2 single point on a slab in our DFT code, with a search for lower electronic states, 3 runs (64 to 82 atoms): 12 to 291 s each on 16 vCPUs (AMD EPYC).", "r²SCAN+rVV10 single point on a slab in our DFT code, with a search for lower electronic states, 2 runs (64 to 82 atoms): 72 to 134 s each on 16 vCPUs (AMD EPYC, Intel Xeon).", "optB88-vdW single point on a slab in our DFT code, with a search for lower electronic states, 2 runs (64 to 82 atoms): 21 to 69 s each on 16 vCPUs (AMD EPYC, Intel Xeon).", "RPBE single point on a slab in our DFT code, with a search for lower electronic states, 2 runs (64 to 82 atoms): 18 to 77 s each on 16 vCPUs (AMD EPYC, Intel Xeon).", "searches for saddles and their ends with a learned potential, and not DFT (82 atoms): 30 s on one shared H100.", "rev-vdW-DF2 force constants of an adsorbate by finite differences in our DFT code, 3 runs (82 atoms): 447 to 814 s each on 16 vCPUs (AMD EPYC, Intel Xeon)."]}